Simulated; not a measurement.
{"material": "monolayer MoS₂ on Bi(0001)", "family": "contacts to monolayer semiconductors", "design": {"channel": "MoS2", "contact": "Bi", "face": null}, "system": "monolayer MoS₂ on Bi(0001)", "channel": "MoS₂", "contact": "Bi", "contact_structure": "arsenic type", "contact_face": "(0001)", "method": "One unstrained sheet on a slab of the contact, relaxed in r²SCAN+rVV10 by our DFT code, with 0.1 eV of Gaussian smearing, from a structure that the learned potential PET-MAD had chosen and relaxed. The free sheet's HSE06 band edges, with spin–orbit shifts from r²SCAN in VASP, are placed by the electrostatic potential at the sheet's innermost atoms. The values are the cells' weighted mean.", "check_against_measurements": {"summary": "Against published spectra of 18 monolayers on clean conductors (such as those of Bruix et al.), hole barriers were 0.20 eV off (root mean square, and 0.64 at worst), and the change from one channel to another 0.13 eV off, while three monolayer transistors' electron barriers (Xing et al. and Liu et al.) were 0.16 to 0.63 eV under the calculated ones. The change from one contact to another is much less sure: in those spectra it was 0.23 eV off, no better than predicting no change (0.20), and in devices, mostly of thicker flakes that were calculated as one sheet, it was 0.34 eV off against 0.42, a gain that rests on one laboratory's series, with only 5 of 14 large calculated changes measured at half their size or more. One more measured contact gave no result, as its relaxation didn't settle. A later comparison, with one spectrum each of MoSSe, WSSe, PtTe₂, phosphorene, arsenene and PbI₂ (such as that of Sakano et al.), was worse: their hole barriers were 0.38 eV off (0.73 for phosphorene), and a change of channel 0.41 eV, against 0.73 for predicting none. Beyond those, only the dichalcogenides of Mo and W, PtSe₂, InSe and GaSe were compared. The other properties, the metallic compounds and most of the other contacts weren't.", "properties": {"electron barrier": {"bar": "missed, with an error of 0.23 eV in a change of contact in spectra, against 0.20 for predicting no change, though it met the bar in devices and, over all the spectra, for a change of channel", "least_change_taken_as_resolved": "0.45 eV"}, "hole barrier": {"bar": "missed, with an error of 0.23 eV in a change of contact in spectra, against 0.20 for predicting no change, though it met the bar in devices and, over all the spectra, for a change of channel", "least_change_taken_as_resolved": "0.45 eV"}}, "failed": {"a barrier's change between two contacts, against spectra": "an error in a change of 0.23 eV, against a bar of 0.40 and 0.20 for predicting no change, though it beat that against devices"}}, "limits": "This is an ideal, clean and static contact to an undoped sheet, unlike a metal that is evaporated straight onto one. The free sheet's edges are moved rigidly, which leaves out the contact's screening of the gap and the mixing of their states. Barriers read from transistors can be far lower. Only Fe, Co and Ni have spin, and no charge density wave is looked for. The sheet can shift one thin slab's work function by up to about 0.3 eV.", "definitions": "The electron barrier is the sheet's conduction edge less the Fermi level, and the hole barrier the Fermi level less its valence edge. The spacing is between the two facing planes of atoms. The work of separation parts the two without letting either relax.", "free_sheet": {"lattice_A": [3.172, 3.172], "ionisation_energy_eV": 6.305, "electron_affinity_eV": 4.228}, "values": {"electron_barrier_eV": 0.211, "hole_barrier_eV": 1.866, "work_function_of_slab_underside_eV": 4.245, "vacuum_level_change_on_adding_sheet_eV": 0.197, "rigid_work_of_separation_J_per_m2": 0.3, "spacing_between_outer_planes_A": 3.193}, "cells": [{"contact_thickness": "6 planes", "contact_strains": [0.0198, 0.0198], "area_A2": 165.59, "weight": 0.5, "values": {"electron_barrier_eV": 0.206, "hole_barrier_eV": 1.871, "work_function_of_slab_underside_eV": 4.235, "vacuum_level_change_on_adding_sheet_eV": 0.202, "rigid_work_of_separation_J_per_m2": 0.298, "spacing_between_outer_planes_A": 3.207}, "largest_force_eV_per_A": 0.01, "structure_from_learned_potential": {"cell_A": [[-1.586, -13.736, 0.0], [11.103, -8.242, 0.0], [0.0, 0.0, 30.093]], "symbols": ["Mo", "S", "S", "Mo", "S", "S", "Mo", "S", "S", "Mo", "S", "S", "Mo", "S", "S", "Mo", "S", "S", "Mo", "S", "S", "Mo", "S", "S", "Mo", "S", "S", "Mo", "S", "S", "Mo", "S", "S", "Mo", "S", "S", "Mo", "S", "S", "Mo", "S", "S", "Mo", "S", "S", "Mo", "S", "S", "Mo", "S", "S", "Mo", "S", "S", "Mo", "S", "S", "Bi", "Bi", "Bi", "Bi", "Bi", "Bi", "Bi", "Bi", "Bi", "Bi", "Bi", "Bi", "Bi", "Bi", "Bi", "Bi", "Bi", "Bi", "Bi", "Bi", "Bi", "Bi", "Bi", "Bi", "Bi", "Bi", "Bi", "Bi", "Bi", "Bi", "Bi", "Bi", "Bi", "Bi", "Bi", "Bi", "Bi", "Bi", "Bi", "Bi", "Bi", "Bi", "Bi", "Bi", "Bi", "Bi", "Bi", "Bi", "Bi", "Bi", "Bi", "Bi", "Bi", "Bi"], "positions_A": [[12.013, -35.186, 21.533], [12.012, -33.352, 23.093], [12.012, -33.346, 19.996], [10.425, -32.435, 21.535], [10.428, -30.605, 23.09], [10.431, -30.606, 19.977], [8.841, -29.693, 21.534], [8.842, -27.86, 23.092], [8.843, -27.865, 19.984], [16.77, -37.93, 21.534], [16.773, -36.097, 23.092], [16.781, -36.095, 19.988], [15.186, -35.184, 21.532], [15.187, -33.354, 23.09], [15.183, -33.357, 19.977], [13.602, -32.438, 21.536], [13.601, -30.605, 23.09], [13.607, -30.611, 19.98], [12.015, -29.69, 21.53], [12.011, -27.859, 23.091], [12.012, -27.852, 19.98], [10.428, -26.942, 21.532], [10.428, -25.11, 23.09], [10.431, -25.107, 19.978], [8.841, -24.198, 21.534], [8.842, -22.364, 23.092], [8.836, -22.367, 19.992], [18.362, -35.183, 21.535], [18.358, -33.351, 23.09], [18.361, -33.352, 19.977], [16.772, -32.437, 21.529], [16.77, -30.605, 23.09], [16.774, -30.596, 19.981], [15.186, -29.69, 21.532], [15.186, -27.859, 23.091], [15.182, -27.859, 19.98], [13.598, -26.946, 21.536], [13.6, -25.11, 23.092], [13.606, -25.114, 19.996], [12.014, -24.193, 21.533], [12.013, -22.363, 23.09], [12.016, -22.362, 19.974], [10.428, -21.449, 21.532], [10.426, -19.616, 23.09], [10.43, -19.616, 19.978], [8.842, -18.7, 21.532], [8.839, -16.868, 23.092], [8.835, -16.865, 19.984], [18.358, -29.688, 21.536], [18.358, -27.856, 23.091], [18.367, -27.858, 19.981], [16.772, -26.942, 21.53], [16.771, -25.111, 23.091], [16.772, -25.11, 19.976], [15.189, -24.195, 21.534], [15.186, -22.362, 23.09], [15.185, -22.364, 19.977], [6.315, -14.677, 16.704], [2.649, -11.925, 16.674], [-1.044, -9.163, 16.717], [6.861, -10.078, 16.723], [3.168, -7.32, 16.714], [-0.545, -4.557, 16.713], [7.391, -5.506, 16.721], [3.674, -2.732, 16.67], [0.016, 0.016, 16.674], [4.749, -5.192, 15.155], [1.024, -2.437, 15.123], [8.446, -7.94, 15.164], [3.699, -14.364, 15.113], [0.01, -11.578, 15.127], [7.406, -17.113, 15.171], [4.23, -9.76, 15.156], [0.516, -7.004, 15.172], [7.906, -12.528, 15.171], [4.758, -16.789, 12.653], [1.057, -14.042, 12.653], [8.46, -19.536, 12.653], [5.287, -12.21, 12.653], [1.586, -9.463, 12.653], [8.988, -14.958, 12.653], [5.816, -7.631, 12.653], [2.115, -4.884, 12.653], [9.517, -10.379, 12.653], [3.172, -7.326, 11.1], [-0.529, -4.579, 11.1], [6.873, -10.073, 11.1], [3.701, -2.747, 11.1], [11.103, -8.242, 11.1], [7.402, -5.495, 11.1], [2.644, -11.905, 11.1], [-1.057, -9.158, 11.1], [6.345, -14.652, 11.1], [4.758, -5.189, 8.565], [1.057, -2.442, 8.565], [8.46, -7.937, 8.565], [3.701, -14.347, 8.565], [0.0, -11.6, 8.565], [7.402, -17.094, 8.565], [4.23, -9.768, 8.565], [0.529, -7.021, 8.565], [7.931, -12.515, 8.565], [1.586, -9.463, 7.0], [8.988, -14.958, 7.0], [5.287, -12.21, 7.0], [2.115, -4.884, 7.0], [9.517, -10.379, 7.0], [5.816, -7.631, 7.0], [1.057, -14.042, 7.0], [8.46, -19.536, 7.0], [4.758, -16.789, 7.0]]}, "structure_after_dft": {"cell_A": [[-1.586, -13.736, 0.0], [11.103, -8.242, 0.0], [0.0, 0.0, 30.093]], "symbols": ["Mo", "S", "S", "Mo", "S", "S", "Mo", "S", "S", "Mo", "S", "S", "Mo", "S", "S", "Mo", "S", "S", "Mo", "S", "S", "Mo", "S", "S", "Mo", "S", "S", "Mo", "S", "S", "Mo", "S", "S", "Mo", "S", "S", "Mo", "S", "S", "Mo", "S", "S", "Mo", "S", "S", "Mo", "S", "S", "Mo", "S", "S", "Mo", "S", "S", "Mo", "S", "S", "Bi", "Bi", "Bi", "Bi", "Bi", "Bi", "Bi", "Bi", "Bi", "Bi", "Bi", "Bi", "Bi", "Bi", "Bi", "Bi", "Bi", "Bi", "Bi", "Bi", "Bi", "Bi", "Bi", "Bi", "Bi", "Bi", "Bi", "Bi", "Bi", "Bi", "Bi", "Bi", "Bi", "Bi", "Bi", "Bi", "Bi", "Bi", "Bi", "Bi", "Bi", "Bi", "Bi", "Bi", "Bi", "Bi", "Bi", "Bi", "Bi", "Bi", "Bi", "Bi", "Bi", "Bi"], "positions_A": [[12.014, -35.181, 21.452], [12.013, -33.353, 23.016], [12.016, -33.342, 19.921], [10.428, -32.433, 21.459], [10.432, -30.604, 23.012], [10.431, -30.602, 19.893], [8.844, -29.691, 21.46], [8.846, -27.858, 23.015], [8.842, -27.863, 19.906], [16.772, -37.928, 21.461], [16.774, -36.095, 23.015], [16.784, -36.094, 19.911], [15.19, -35.181, 21.453], [15.192, -33.354, 23.013], [15.186, -33.35, 19.896], [13.604, -32.435, 21.466], [13.602, -30.601, 23.015], [13.605, -30.608, 19.902], [12.017, -29.687, 21.454], [12.012, -27.858, 23.014], [12.016, -27.853, 19.9], [10.429, -26.941, 21.455], [10.432, -25.109, 23.009], [10.431, -25.108, 19.892], [8.843, -24.195, 21.458], [8.847, -22.364, 23.017], [8.833, -22.364, 19.918], [18.364, -35.18, 21.462], [18.361, -33.348, 23.013], [18.36, -33.351, 19.893], [16.774, -32.434, 21.454], [16.771, -30.605, 23.016], [16.778, -30.597, 19.904], [15.188, -29.688, 21.458], [15.192, -27.857, 23.014], [15.184, -27.857, 19.899], [13.602, -26.943, 21.466], [13.604, -25.106, 23.016], [13.607, -25.117, 19.921], [12.018, -24.192, 21.454], [12.016, -22.361, 23.007], [12.016, -22.362, 19.885], [10.429, -21.448, 21.452], [10.428, -19.616, 23.009], [10.429, -19.615, 19.891], [8.843, -18.698, 21.456], [8.842, -16.868, 23.014], [8.837, -16.863, 19.906], [18.36, -29.686, 21.469], [18.361, -27.851, 23.015], [18.364, -27.86, 19.902], [16.775, -26.941, 21.453], [16.772, -25.11, 23.011], [16.776, -25.109, 19.891], [15.191, -24.193, 21.456], [15.188, -22.36, 23.006], [15.188, -22.361, 19.888], [6.292, -14.682, 16.694], [2.662, -11.96, 16.633], [-1.023, -9.178, 16.716], [6.882, -10.091, 16.734], [3.169, -7.334, 16.727], [-0.527, -4.537, 16.716], [7.38, -5.482, 16.733], [3.661, -2.71, 16.632], [0.054, 0.035, 16.664], [4.743, -5.196, 15.138], [1.019, -2.426, 15.068], [8.458, -7.928, 15.17], [3.708, -14.376, 15.033], [0.028, -11.573, 15.068], [7.419, -17.115, 15.154], [4.25, -9.766, 15.14], [0.526, -7.0, 15.158], [7.917, -12.538, 15.154], [4.758, -16.789, 12.731], [1.057, -14.042, 12.731], [8.46, -19.536, 12.731], [5.287, -12.21, 12.731], [1.586, -9.463, 12.731], [8.988, -14.958, 12.731], [5.816, -7.631, 12.731], [2.115, -4.884, 12.731], [9.517, -10.379, 12.731], [3.172, -7.326, 11.166], [-0.529, -4.579, 11.166], [6.873, -10.073, 11.166], [3.701, -2.747, 11.166], [11.103, -8.242, 11.166], [7.402, -5.495, 11.166], [2.644, -11.905, 11.166], [-1.057, -9.158, 11.166], [6.345, -14.652, 11.166], [4.758, -5.189, 8.778], [1.057, -2.442, 8.778], [8.46, -7.937, 8.778], [3.701, -14.347, 8.778], [0.0, -11.6, 8.778], [7.402, -17.094, 8.778], [4.23, -9.768, 8.778], [0.529, -7.021, 8.778], [7.931, -12.515, 8.778], [1.586, -9.463, 7.201], [8.988, -14.958, 7.201], [5.287, -12.21, 7.201], [2.115, -4.884, 7.201], [9.517, -10.379, 7.201], [5.816, -7.631, 7.201], [1.057, -14.042, 7.201], [8.46, -19.536, 7.201], [4.758, -16.789, 7.201]]}}, {"contact_thickness": "8 planes", "contact_strains": [0.0198, 0.0198], "area_A2": 165.59, "weight": 0.5, "values": {"electron_barrier_eV": 0.216, "hole_barrier_eV": 1.861, "work_function_of_slab_underside_eV": 4.256, "vacuum_level_change_on_adding_sheet_eV": 0.193, "rigid_work_of_separation_J_per_m2": 0.302, "spacing_between_outer_planes_A": 3.179}, "largest_force_eV_per_A": 0.01, "structure_from_learned_potential": {"cell_A": [[-1.586, -13.736, 0.0], [11.103, -8.242, 0.0], [0.0, 0.0, 34.119]], "symbols": ["Mo", "S", "S", "Mo", "S", "S", "Mo", "S", "S", "Mo", "S", "S", "Mo", "S", "S", "Mo", "S", "S", "Mo", "S", "S", "Mo", "S", "S", "Mo", "S", "S", "Mo", "S", "S", "Mo", "S", "S", "Mo", "S", "S", "Mo", "S", "S", "Mo", "S", "S", "Mo", "S", "S", "Mo", "S", "S", "Mo", "S", "S", "Mo", "S", "S", "Mo", "S", "S", "Bi", "Bi", "Bi", "Bi", "Bi", "Bi", "Bi", "Bi", "Bi", "Bi", "Bi", "Bi", "Bi", "Bi", "Bi", "Bi", "Bi", "Bi", "Bi", "Bi", "Bi", "Bi", "Bi", "Bi", "Bi", "Bi", "Bi", "Bi", "Bi", "Bi", "Bi", "Bi", "Bi", "Bi", "Bi", "Bi", "Bi", "Bi", "Bi", "Bi", "Bi", "Bi", "Bi", "Bi", "Bi", "Bi", "Bi", "Bi", "Bi", "Bi", "Bi", "Bi", "Bi", "Bi", "Bi", "Bi", "Bi", "Bi", "Bi", "Bi", "Bi", "Bi", "Bi", "Bi", "Bi", "Bi", "Bi", "Bi", "Bi", "Bi", "Bi", "Bi"], "positions_A": [[12.012, -35.188, 25.559], [12.012, -33.355, 27.119], [12.012, -33.349, 24.022], [10.424, -32.437, 25.561], [10.428, -30.608, 27.117], [10.43, -30.608, 24.003], [8.84, -29.695, 25.56], [8.842, -27.862, 27.118], [8.842, -27.868, 24.01], [16.769, -37.933, 25.56], [16.772, -36.1, 27.118], [16.78, -36.097, 24.015], [15.185, -35.187, 25.558], [15.186, -33.356, 27.116], [15.182, -33.36, 24.003], [13.602, -32.441, 25.562], [13.6, -30.608, 27.116], [13.606, -30.614, 24.006], [12.014, -29.693, 25.556], [12.011, -27.861, 27.117], [12.011, -27.854, 24.006], [10.427, -26.945, 25.558], [10.427, -25.112, 27.116], [10.43, -25.109, 24.004], [8.841, -24.2, 25.56], [8.841, -22.367, 27.118], [8.836, -22.369, 24.018], [18.362, -35.186, 25.561], [18.357, -33.353, 27.117], [18.36, -33.354, 24.003], [16.771, -32.439, 25.555], [16.77, -30.607, 27.116], [16.774, -30.599, 24.007], [15.186, -29.692, 25.558], [15.185, -27.862, 27.117], [15.181, -27.861, 24.006], [13.598, -26.948, 25.562], [13.6, -25.112, 27.118], [13.605, -25.116, 24.022], [12.014, -24.196, 25.559], [12.012, -22.365, 27.115], [12.015, -22.365, 24.0], [10.428, -21.451, 25.558], [10.425, -19.619, 27.116], [10.429, -19.618, 24.004], [8.841, -18.702, 25.558], [8.838, -16.871, 27.118], [8.834, -16.867, 24.01], [18.357, -29.69, 25.562], [18.358, -27.858, 27.117], [18.367, -27.861, 24.008], [16.771, -26.945, 25.556], [16.77, -25.113, 27.117], [16.771, -25.112, 24.002], [15.188, -24.197, 25.56], [15.185, -22.365, 27.116], [15.184, -22.366, 24.003], [6.313, -14.68, 20.733], [2.651, -11.925, 20.7], [-1.042, -9.163, 20.747], [6.86, -10.078, 20.751], [3.17, -7.318, 20.742], [-0.547, -4.554, 20.742], [7.391, -5.508, 20.749], [3.674, -2.731, 20.696], [0.017, 0.018, 20.7], [4.75, -5.19, 19.178], [1.023, -2.436, 19.144], [8.446, -7.941, 19.186], [3.699, -14.364, 19.134], [0.013, -11.576, 19.149], [7.408, -17.115, 19.197], [4.23, -9.758, 19.178], [0.515, -7.001, 19.198], [7.903, -12.53, 19.196], [4.758, -16.789, 16.684], [1.057, -14.042, 16.684], [8.46, -19.536, 16.684], [5.287, -12.21, 16.684], [1.586, -9.463, 16.684], [8.988, -14.958, 16.684], [5.816, -7.631, 16.684], [2.115, -4.884, 16.684], [9.517, -10.379, 16.684], [3.172, -7.326, 15.128], [-0.529, -4.579, 15.128], [6.873, -10.073, 15.128], [3.701, -2.747, 15.128], [11.103, -8.242, 15.128], [7.402, -5.495, 15.128], [2.644, -11.905, 15.128], [-1.057, -9.158, 15.128], [6.345, -14.652, 15.128], [4.758, -5.189, 12.647], [1.057, -2.442, 12.647], [8.46, -7.937, 12.647], [3.701, -14.347, 12.647], [0.0, -11.6, 12.647], [7.402, -17.094, 12.647], [4.23, -9.768, 12.647], [0.529, -7.021, 12.647], [7.931, -12.515, 12.647], [1.586, -9.463, 11.094], [8.988, -14.958, 11.094], [5.287, -12.21, 11.094], [2.115, -4.884, 11.094], [9.517, -10.379, 11.094], [5.816, -7.631, 11.094], [1.057, -14.042, 11.094], [8.46, -19.536, 11.094], [4.758, -16.789, 11.094], [3.172, -7.326, 8.568], [-0.529, -4.579, 8.568], [6.873, -10.073, 8.568], [3.701, -2.747, 8.568], [11.103, -8.242, 8.568], [7.402, -5.495, 8.568], [2.644, -11.905, 8.568], [-1.057, -9.158, 8.568], [6.345, -14.652, 8.568], [0.0, -11.6, 7.0], [7.402, -17.094, 7.0], [3.701, -14.347, 7.0], [0.529, -7.021, 7.0], [7.931, -12.515, 7.0], [4.23, -9.768, 7.0], [1.057, -2.442, 7.0], [8.46, -7.937, 7.0], [4.758, -5.189, 7.0]]}, "structure_after_dft": {"cell_A": [[-1.586, -13.736, 0.0], [11.103, -8.242, 0.0], [0.0, 0.0, 34.119]], "symbols": ["Mo", "S", "S", "Mo", "S", "S", "Mo", "S", "S", "Mo", "S", "S", "Mo", "S", "S", "Mo", "S", "S", "Mo", "S", "S", "Mo", "S", "S", "Mo", "S", "S", "Mo", "S", "S", "Mo", "S", "S", "Mo", "S", "S", "Mo", "S", "S", "Mo", "S", "S", "Mo", "S", "S", "Mo", "S", "S", "Mo", "S", "S", "Mo", "S", "S", "Mo", "S", "S", "Bi", "Bi", "Bi", "Bi", "Bi", "Bi", "Bi", "Bi", "Bi", "Bi", "Bi", "Bi", "Bi", "Bi", "Bi", "Bi", "Bi", "Bi", "Bi", "Bi", "Bi", "Bi", "Bi", "Bi", "Bi", "Bi", "Bi", "Bi", "Bi", "Bi", "Bi", "Bi", "Bi", "Bi", "Bi", "Bi", "Bi", "Bi", "Bi", "Bi", "Bi", "Bi", "Bi", "Bi", "Bi", "Bi", "Bi", "Bi", "Bi", "Bi", "Bi", "Bi", "Bi", "Bi", "Bi", "Bi", "Bi", "Bi", "Bi", "Bi", "Bi", "Bi", "Bi", "Bi", "Bi", "Bi", "Bi", "Bi", "Bi", "Bi", "Bi", "Bi"], "positions_A": [[12.014, -35.183, 25.424], [12.012, -33.355, 26.989], [12.016, -33.343, 23.894], [10.427, -32.434, 25.431], [10.431, -30.606, 26.985], [10.431, -30.604, 23.865], [8.844, -29.693, 25.432], [8.846, -27.859, 26.988], [8.842, -27.865, 23.879], [16.771, -37.93, 25.433], [16.773, -36.097, 26.988], [16.784, -36.096, 23.884], [15.189, -35.183, 25.425], [15.191, -33.356, 26.986], [15.186, -33.352, 23.868], [13.604, -32.437, 25.438], [13.602, -30.603, 26.988], [13.605, -30.61, 23.874], [12.016, -29.689, 25.427], [12.012, -27.86, 26.987], [12.016, -27.855, 23.872], [10.429, -26.943, 25.428], [10.432, -25.111, 26.981], [10.431, -25.11, 23.864], [8.843, -24.197, 25.43], [8.848, -22.366, 26.989], [8.833, -22.366, 23.89], [18.364, -35.182, 25.435], [18.36, -33.349, 26.985], [18.36, -33.353, 23.865], [16.774, -32.436, 25.427], [16.771, -30.607, 26.989], [16.777, -30.599, 23.876], [15.188, -29.689, 25.431], [15.192, -27.859, 26.987], [15.184, -27.859, 23.871], [13.601, -26.945, 25.439], [13.603, -25.107, 26.989], [13.607, -25.119, 23.894], [12.018, -24.193, 25.426], [12.016, -22.363, 26.979], [12.015, -22.364, 23.855], [10.43, -21.45, 25.424], [10.428, -19.619, 26.981], [10.429, -19.617, 23.862], [8.843, -18.7, 25.428], [8.842, -16.87, 26.987], [8.837, -16.864, 23.878], [18.359, -29.688, 25.442], [18.361, -27.853, 26.988], [18.364, -27.862, 23.875], [16.775, -26.942, 25.426], [16.772, -25.111, 26.984], [16.776, -25.111, 23.863], [15.191, -24.195, 25.428], [15.188, -22.361, 26.978], [15.188, -22.363, 23.859], [6.292, -14.684, 20.694], [2.664, -11.962, 20.632], [-1.021, -9.177, 20.717], [6.883, -10.092, 20.733], [3.169, -7.334, 20.727], [-0.528, -4.535, 20.717], [7.38, -5.482, 20.733], [3.658, -2.709, 20.631], [0.056, 0.039, 20.662], [4.742, -5.195, 19.141], [1.017, -2.424, 19.07], [8.458, -7.927, 19.172], [3.708, -14.378, 19.034], [0.031, -11.57, 19.07], [7.421, -17.116, 19.157], [4.251, -9.766, 19.143], [0.526, -6.998, 19.161], [7.916, -12.54, 19.156], [4.758, -16.789, 16.735], [1.057, -14.042, 16.735], [8.46, -19.536, 16.735], [5.287, -12.21, 16.735], [1.586, -9.463, 16.735], [8.988, -14.958, 16.735], [5.816, -7.631, 16.735], [2.115, -4.884, 16.735], [9.517, -10.379, 16.735], [3.172, -7.326, 15.165], [-0.529, -4.579, 15.165], [6.873, -10.073, 15.165], [3.701, -2.747, 15.165], [11.103, -8.242, 15.165], [7.402, -5.495, 15.165], [2.644, -11.905, 15.165], [-1.057, -9.158, 15.165], [6.345, -14.652, 15.165], [4.758, -5.189, 12.811], [1.057, -2.442, 12.811], [8.46, -7.937, 12.811], [3.701, -14.347, 12.811], [0.0, -11.6, 12.811], [7.402, -17.094, 12.811], [4.23, -9.768, 12.811], [0.529, -7.021, 12.811], [7.931, -12.515, 12.811], [1.586, -9.463, 11.244], [8.988, -14.958, 11.244], [5.287, -12.21, 11.244], [2.115, -4.884, 11.244], [9.517, -10.379, 11.244], [5.816, -7.631, 11.244], [1.057, -14.042, 11.244], [8.46, -19.536, 11.244], [4.758, -16.789, 11.244], [3.172, -7.326, 8.848], [-0.529, -4.579, 8.848], [6.873, -10.073, 8.848], [3.701, -2.747, 8.848], [11.103, -8.242, 8.848], [7.402, -5.495, 8.848], [2.644, -11.905, 8.848], [-1.057, -9.158, 8.848], [6.345, -14.652, 8.848], [0.0, -11.6, 7.272], [7.402, -17.094, 7.272], [3.701, -14.347, 7.272], [0.529, -7.021, 7.272], [7.931, -12.515, 7.272], [4.23, -9.768, 7.272], [1.057, -2.442, 7.272], [8.46, -7.937, 7.272], [4.758, -5.189, 7.272]]}}], "notes_on_the_results": {"notes": ["in the slab's own method the sheet's conduction edge lies at +0.04 eV from the Fermi level, so with 0.1 eV of smearing electrons enter that band and hold the Fermi level there; the electron barrier then mostly shows how far the two methods' edges differ"]}, "run_times": ["starting structure from the learned potential PET-MAD, 2 runs (111 to 129 atoms): 35 to 38 s each on 16 vCPUs (Intel Xeon).", "r²SCAN+rVV10 relaxation in our DFT code, 2 runs (111 to 129 atoms): 716 to 1,167 s each on 60 vCPUs (AMD EPYC).", "r²SCAN+rVV10 single point in our DFT code, 2 runs (111 to 129 atoms): 219 to 380 s each on 60 vCPUs (AMD EPYC).", "r²SCAN+rVV10 single points on the whole and its two parts in our DFT code, 2 runs (111 to 129 atoms): 119 to 157 s each on 60 vCPUs (AMD EPYC)."]}